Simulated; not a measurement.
{"material": "amorphous SiO₂/largely crystalline HfO₂ with an oxide layer of 75% Zr and 25% Ce", "family": "dipole layers between amorphous silica and largely crystalline hafnia", "design": {"dopant": "Ce", "codopant": "Zr", "share": 75}, "added_cations_1e14_per_cm2": {"Ce": 1.81, "Zr": 5.44}, "method": "Learned potentials made this structure. NEP89 quenched the two films, and PET-MAD relaxed them, and then, with every mass set to 25 u, melted the middle of the stack at 5000 K, held it at 3200 K for 4.5 ps, cooled it to 1400 K in 9 ps and then to 100 K, and relaxed it. r²SCAN at 500 eV (PAW, Γ point, dipole correction) then relaxed it for up to 12 steps, towards 0.12 eV/Å. Atoms tagged 0 stayed where the potentials put them, and those tagged 2 moved as one body. The undoped stacks' and crystalline oxides' values were calculated beforehand in the DFT code, with the same PAW files. A threshold shift is the vacuum step of a blank, which is the same stack with a layer of HfO₂, less this stack's.", "check_against_measurements": "This method missed its check: for six elements, differences between mean shifts were 0.32 V off, where 0.25 was allowed and predicting no change gives 0.44. That supports a large change's direction, and not its size. The other quantities are unchecked. No measured shift was compared for Ce. No measured shift was compared for Zr.", "limits": "There is no silicon channel, gate metal or fixed charge, and the layer was put at the interface by hand. The potentials have no explicit long-range electrostatics. PET-MAD's energies favour large dipoles more than r²SCAN's do, so it probably exaggerates differences between layers. The slab's free faces can set its gap. The melt's height is fixed by an assumed volume for each oxide, which the added thickness mostly repeats.", "note": "This is one small glass. Its step scatters from glass to glass by 0.6 to 1.2 V, depending on the layer, so only the mean of many is a prediction. A state's shares are as the DFT code divides it among the atoms, and another division would give other shares.", "zero_of_the_shifts": "The blank only adds HfO₂ to HfO₂, which should shift nothing, yet its vacuum step lies 0.26 ± 0.05 V from that of the stack with no layer, for an unknown cause. So the zero of these shifts is unsure by about that much, and those from the blank were mostly more negative than the measured ones.", "threshold_shift_of_all_cells_V": {"mean": -0.289, "standard_error": 0.06, "cells": 124, "mean_from_the_stack_with_no_layer": -0.02}, "r2SCAN": {"vacuum_step_hafnia_less_silica_eV": -2.378, "slab_gap_eV": 1.423, "highest_filled_state_shares": {"O": 0.96, "Si": 0.03, "Hf": 0.0, "Zr": 0.01, "Ce": 0.0}, "lowest_empty_state_shares": {"O": 0.06, "Si": 0.0, "Hf": 0.0, "Zr": 0.0, "Ce": 0.94}, "threshold_shift_V": 1.371, "largest_force_left_eV_per_angstrom": 1.544, "dopants": {"Ce": {"effective_coordination_number": 5.88, "oxygen_bond_angstrom": 2.283, "share_of_its_oxygens_on_Si": 0.1, "share_of_its_oxygens_on_Hf": 0.8}, "Zr": {"effective_coordination_number": 4.84, "oxygen_bond_angstrom": 2.058, "share_of_its_oxygens_on_Si": 0.35, "share_of_its_oxygens_on_Hf": 0.52}}, "Si_O_Si_bridges": 42, "oxygens_on_one_Si": 12, "O_O_bonds": 0}, "structure_from_the_learned_potentials": {"cell_angstrom": [10.5, 10.5, 29.0], "elements": "O Si O Si O O O O O O Si O Si O O O O Si O Si O O O Si O O Si O O O O Si Si Si O O Si O Si O O O O O O O Si Si Si O Si O Si Si O Si O O O O Si O Si Si O O O O O O Si O O Hf O O Hf Hf Hf Hf O Hf O O Hf O Hf Hf Hf Hf O Hf O O O Hf O O Hf Hf O O O O O O O O O O O Hf Hf O O O O O Hf O Hf Hf O Hf Hf O O O Hf O O O O O O O Hf O O O O O O O O O O Zr O Ce O O O Zr Zr O Zr Zr O O Zr O O O O O Ce O", "tags": "011100111010010010100100011001100000111000110001110100000111101111111011211212222112122221111221122112222122121211212221211211122221121111121211111111111111111111111111", "positions_angstrom": [[3.092, 1.121, 7.53], [0.643, 7.678, 11.688], [5.302, 5.789, 9.796], [5.572, 9.446, 10.515], [2.183, 6.984, 5.739], [3.866, 6.94, 7.779], [1.693, 2.209, 9.517], [10.405, 7.569, 10.251], [6.692, 10.017, 14.774], [9.058, 6.115, 8.448], [2.682, 9.798, 10.733], [5.565, 9.463, 7.372], [1.804, 0.98, 8.495], [0.445, 5.018, 9.896], [3.583, 2.873, 5.716], [0.832, 9.074, 6.377], [9.438, 3.062, 10.837], [8.568, 6.41, 6.938], [1.909, 10.093, 9.332], [7.041, 9.083, 7.933], [3.903, 4.361, 8.013], [9.934, 8.008, 12.68], [1.005, 6.893, 8.05], [4.42, 4.039, 6.499], [9.868, 6.897, 6.048], [4.021, 8.925, 10.412], [5.969, 1.825, 10.954], [9.535, 0.22, 5.369], [8.294, 2.97, 7.999], [10.356, 3.413, 13.529], [5.33, 0.524, 10.267], [8.001, 0.454, 5.902], [0.483, 0.132, 6.104], [3.167, 1.306, 5.925], [6.786, 10.088, 5.164], [8.024, 4.979, 6.315], [1.707, 5.085, 10.932], [6.338, 5.03, 12.282], [3.749, 3.148, 16.824], [7.524, 7.674, 7.18], [7.779, 2.079, 5.723], [0.487, 0.898, 7.551], [6.75, 8.9, 9.506], [0.196, 8.455, 16.849], [7.997, 10.326, 7.431], [5.934, 3.531, 6.705], [3.774, 6.914, 6.135], [8.251, 3.097, 9.682], [1.926, 2.071, 11.124], [1.738, 8.869, 11.675], [7.532, 3.424, 6.647], [3.984, 9.888, 14.054], [3.947, 5.738, 8.886], [5.308, 9.598, 5.775], [4.627, 8.132, 5.423], [0.841, 7.464, 6.526], [4.285, 0.281, 5.357], [7.393, 1.829, 10.174], [6.072, 9.045, 11.981], [0.645, 1.531, 11.927], [9.848, 2.419, 12.305], [4.343, 5.45, 5.671], [10.462, 6.381, 9.17], [6.054, 4.686, 10.725], [7.472, 4.479, 9.97], [1.319, 6.219, 12.048], [2.175, 3.648, 11.539], [2.829, 5.785, 10.019], [6.036, 1.685, 12.555], [1.712, 0.873, 5.292], [9.058, 7.854, 14.002], [5.24, 3.254, 10.632], [3.638, 3.175, 21.829], [6.412, 5.008, 18.179], [2.466, 4.908, 20.198], [8.838, 8.421, 23.784], [1.152, 8.433, 18.641], [10.135, 3.17, 23.412], [2.224, 8.423, 22.311], [4.887, 3.171, 23.413], [6.359, 10.171, 22.022], [9.715, 3.214, 15.379], [7.631, 6.647, 18.142], [8.888, 6.67, 21.826], [8.912, 10.027, 19.674], [8.838, 1.423, 23.784], [10.135, 6.67, 23.412], [10.136, 10.17, 23.413], [7.472, 1.42, 22.308], [1.039, 4.81, 18.693], [10.418, 6.514, 18.261], [3.997, 3.148, 19.793], [2.637, 3.403, 18.11], [8.887, 10.169, 21.826], [3.589, 8.423, 23.787], [6.847, 5.462, 14.155], [9.584, 6.518, 14.793], [3.589, 4.927, 23.788], [2.223, 4.924, 22.312], [3.787, 6.659, 19.67], [2.313, 6.647, 18.213], [0.78, 4.921, 23.834], [3.589, 1.424, 23.786], [8.839, 4.922, 23.785], [1.11, 6.672, 22.023], [7.834, 3.464, 18.017], [8.889, 3.171, 21.825], [6.032, 8.42, 23.832], [2.558, 10.002, 18.149], [6.36, 3.17, 22.023], [10.189, 8.412, 19.97], [4.886, 10.17, 23.413], [1.516, 1.459, 18.048], [5.857, 1.934, 15.765], [6.031, 1.42, 23.835], [7.652, 4.952, 20.13], [1.11, 3.171, 22.024], [1.11, 10.173, 22.024], [7.473, 4.92, 22.308], [8.105, 1.41, 20.035], [2.222, 1.422, 22.312], [8.957, 6.676, 19.709], [5.137, 10.346, 17.803], [7.472, 8.421, 22.309], [3.98, 10.265, 19.649], [4.943, 8.433, 19.635], [5.094, 1.482, 19.831], [3.638, 10.172, 21.828], [4.886, 6.67, 23.412], [6.359, 6.67, 22.021], [3.639, 6.674, 21.828], [4.898, 6.479, 17.914], [8.571, 1.443, 15.88], [0.781, 8.421, 23.836], [8.766, 1.484, 13.036], [2.508, 1.444, 20.024], [8.931, 3.298, 19.738], [3.587, 4.297, 15.777], [7.688, 8.435, 20.141], [0.781, 1.42, 23.836], [7.897, 3.799, 14.666], [6.031, 4.92, 23.834], [5.061, 3.292, 17.829], [0.045, 0.026, 18.435], [5.043, 6.619, 14.112], [7.953, 9.967, 17.87], [1.567, 10.159, 15.593], [3.479, 10.13, 15.892], [10.146, 4.959, 20.114], [6.246, 8.429, 17.82], [4.709, 8.364, 16.108], [3.246, 1.623, 16.616], [5.029, 4.91, 19.823], [10.121, 10.337, 16.139], [5.572, 8.691, 13.841], [0.27, 4.562, 16.608], [4.142, 6.309, 15.859], [0.522, 6.568, 16.118], [2.497, 8.384, 20.219], [2.949, 0.813, 11.361], [7.114, 1.383, 14.179], [0.464, 1.83, 16.369], [0.219, 2.84, 18.917], [6.186, 5.37, 16.107], [7.497, 7.4, 13.845], [2.274, 6.819, 15.353], [6.742, 1.486, 17.503], [9.225, 9.239, 14.788]]}, "structure_after_r2SCAN": {"cell_angstrom": [10.5, 10.5, 29.0], "elements": "O Si O Si O O O O O O Si O Si O O O O Si O Si O O O Si O O Si O O O O Si Si Si O O Si O Si O O O O O O O Si Si Si O Si O Si Si O Si O O O O Si O Si Si O O O O O O Si O O Hf O O Hf Hf Hf Hf O Hf O O Hf O Hf Hf Hf Hf O Hf O O O Hf O O Hf Hf O O O O O O O O O O O Hf Hf O O O O O Hf O Hf Hf O Hf Hf O O O Hf O O O O O O O Hf O O O O O O O O O O Zr O Ce O O O Zr Zr O Zr Zr O O Zr O O O O O Ce O", "tags": "011100111010010010100100011001100000111000110001110100000111101111111011211212222112122221111221122112222122121211212221211211122221121111121211111111111111111111111111", "positions_angstrom": [[3.092, 1.121, 7.53], [0.636, 7.639, 11.704], [5.338, 5.965, 9.686], [5.577, 9.753, 10.476], [2.183, 6.984, 5.739], [3.866, 6.94, 7.779], [1.635, 2.198, 9.528], [10.34, 7.54, 10.299], [6.129, 9.744, 14.78], [9.058, 6.115, 8.448], [2.664, 9.85, 10.822], [5.565, 9.463, 7.372], [1.804, 0.98, 8.495], [0.45, 5.031, 9.903], [3.583, 2.873, 5.716], [0.832, 9.074, 6.377], [9.385, 2.996, 10.681], [8.568, 6.41, 6.938], [2.001, 10.1, 9.358], [7.041, 9.083, 7.933], [3.903, 4.361, 8.013], [9.988, 7.817, 12.838], [1.005, 6.893, 8.05], [4.42, 4.039, 6.499], [9.868, 6.897, 6.048], [4.102, 9.03, 10.716], [5.729, 2.024, 10.773], [9.535, 0.22, 5.369], [8.294, 2.97, 7.999], [10.043, 3.525, 13.299], [5.104, 0.729, 10.026], [8.001, 0.454, 5.902], [0.483, 0.132, 6.104], [3.167, 1.306, 5.925], [6.786, 10.088, 5.164], [8.024, 4.979, 6.315], [1.707, 5.066, 10.937], [6.211, 5.054, 12.128], [3.254, 3.22, 16.372], [7.524, 7.674, 7.18], [7.779, 2.079, 5.723], [0.487, 0.898, 7.551], [6.711, 9.051, 9.527], [-0.247, 8.519, 16.329], [7.997, 10.326, 7.431], [5.934, 3.531, 6.705], [3.774, 6.914, 6.135], [8.158, 3.112, 9.626], [1.798, 2.079, 11.141], [1.675, 8.872, 11.675], [7.532, 3.424, 6.647], [3.644, 10.027, 13.554], [3.947, 5.738, 8.886], [5.308, 9.598, 5.775], [4.627, 8.132, 5.423], [0.841, 7.464, 6.526], [4.285, 0.281, 5.357], [7.222, 1.919, 10.158], [6.2, 9.787, 11.964], [0.498, 1.52, 11.918], [9.662, 2.398, 12.171], [4.343, 5.45, 5.671], [10.456, 6.386, 9.17], [6.011, 4.792, 10.573], [7.449, 4.53, 9.894], [1.364, 6.215, 12.046], [2.092, 3.63, 11.577], [2.873, 5.723, 10.056], [5.684, 1.99, 12.383], [1.712, 0.873, 5.292], [8.536, 7.939, 13.554], [5.094, 3.448, 10.335], [3.16, 3.278, 21.379], [5.926, 5.109, 17.748], [1.996, 4.952, 19.758], [8.36, 8.524, 23.333], [0.693, 8.519, 18.172], [9.657, 3.273, 22.961], [1.746, 8.526, 21.86], [4.409, 3.274, 22.963], [5.881, 10.274, 21.571], [9.232, 3.219, 15.066], [7.085, 6.787, 17.738], [8.409, 6.773, 21.375], [8.424, 10.106, 19.232], [8.36, 1.526, 23.333], [9.657, 6.773, 22.961], [9.658, 10.272, 22.962], [6.994, 1.524, 21.858], [0.555, 4.94, 18.243], [9.865, 6.596, 17.72], [3.505, 3.25, 19.342], [2.149, 3.516, 17.638], [8.409, 10.272, 21.376], [3.111, 8.526, 23.336], [6.713, 5.614, 13.937], [8.591, 6.565, 14.541], [3.111, 5.03, 23.337], [1.745, 5.027, 21.862], [3.329, 6.741, 19.23], [1.781, 6.736, 17.907], [0.301, 5.024, 23.383], [3.111, 1.527, 23.336], [8.36, 5.025, 23.334], [0.632, 6.776, 21.572], [7.338, 3.548, 17.596], [8.411, 3.274, 21.375], [5.554, 8.523, 23.381], [2.04, 10.096, 17.685], [5.882, 3.273, 21.572], [9.72, 8.487, 19.488], [4.408, 10.273, 22.962], [1.032, 1.54, 17.655], [5.451, 1.807, 15.274], [5.553, 1.523, 23.384], [7.177, 5.057, 19.686], [0.631, 3.274, 21.574], [0.632, 10.276, 21.573], [6.995, 5.024, 21.858], [7.643, 1.513, 19.576], [1.744, 1.525, 21.862], [8.458, 6.793, 19.252], [4.615, 10.401, 17.356], [6.994, 8.524, 21.858], [3.484, 10.317, 19.179], [4.47, 8.496, 19.122], [4.595, 1.567, 19.343], [3.16, 10.275, 21.378], [4.408, 6.773, 22.961], [5.881, 6.773, 21.571], [3.16, 6.776, 21.377], [4.335, 6.503, 17.431], [8.083, 1.405, 15.567], [0.302, 8.524, 23.385], [8.554, 1.478, 12.908], [2.014, 1.544, 19.582], [8.458, 3.407, 19.293], [3.18, 4.311, 15.26], [7.232, 8.522, 19.743], [0.302, 1.523, 23.385], [7.511, 3.879, 14.453], [5.553, 5.022, 23.383], [4.587, 3.38, 17.349], [-0.468, 0.096, 17.956], [4.702, 6.725, 13.71], [7.348, 10.044, 17.527], [1.114, 10.19, 14.97], [3.002, 10.24, 15.344], [9.676, 5.086, 19.655], [5.686, 8.522, 17.207], [3.969, 8.391, 15.673], [2.773, 1.688, 16.2], [4.556, 4.996, 19.397], [9.739, 10.376, 15.612], [5.154, 8.712, 13.388], [-0.25, 4.641, 16.184], [3.637, 6.329, 15.33], [-0.129, 6.615, 15.606], [2.026, 8.547, 19.766], [2.845, 0.868, 11.434], [6.745, 1.026, 13.853], [0.024, 1.822, 15.936], [-0.273, 2.938, 18.468], [5.759, 5.54, 15.725], [7.097, 7.553, 12.964], [1.678, 6.706, 14.977], [6.236, 1.554, 17.123], [8.634, 9.35, 14.317]]}, "run_times": ["melt and quench of 2 cells with the learned potential PET-MAD, 64 runs (168 atoms): 2,177 to 7,781 s each on 4 vCPUs (AMD EPYC, Intel Xeon).", "r²SCAN relaxation, 128 runs (168 atoms): 385 to 3,536 s each on 16 vCPUs (AMD EPYC, Intel Xeon).", "HSE06 single point, 4 runs (168 atoms): 550 to 2,776 s each on 16 vCPUs (AMD EPYC, Intel Xeon)."]}